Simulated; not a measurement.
{"formula": "Hf5Ti5Ge6", "space_group": "Amm2", "property": "orbital make-up of the electronic states", "method": {"name": "r²SCAN, with Löwdin's projections of the states", "program": "our DFT code", "known_error": "In our tests on 61 crystals, our DFT code and VASP agreed within 0.05 eV on a centre and 1 point on a share nine times in ten, but another choice of orbitals often changes a share by 10 to 60% of itself, and typically moves a centre by 0.1 eV, or by 0.3 for an early metal's d and 0.7 for a metal's p."}, "notes": ["Our DFT code projects the states on free atoms' orbitals, made orthogonal by Löwdin's method, and our own script averages over energy, so counts and shares are approximate.", "A shell's centre is the mean energy of the middle 80% of its filled states, over all its element's atoms, and its marks are the means around their 10% and 90% points. Its count includes its share of the bonds, so a formally empty shell has one too.", "Energies are from the Fermi level, and states are counted down to −17 eV. A shell may have gaps between its marks, so its centre is a mean and needn't be a level. Weight in a distant band can pull a mark far out, and the centre too.", "Densities of states are of both spins, and are converged to about 5%, except beside narrow peaks and in dips. Those at the Fermi level are averaged over about 0.1 eV, so beside a steep edge they take in its tail.", "The rest of the states lies in shells that aren't named, such as most elements' outer s, or in no orbital, as between the atoms. Most metals' empty p shells aren't projected on, so their neighbours' counts and shares take in part of that weight.", "These states are calculated without spin–orbit coupling, which would split Hf 5d."], "structure": {"cell": {"a": 5.311, "b": 13.361, "c": 7.817}, "sites": [["Hf", "2a", 0, 0, 0], ["Hf", "4d", 0, 0.123, 0.3769], ["Hf", "4e", 0.5, 0.1243, 0.1288], ["Ti", "2b", 0.5, 0, 0.5142], ["Ti", "8f", 0.2503, 0.1673, 0.754], ["Ge", "2a", 0, 0, 0.6487], ["Ge", "2b", 0.5, 0, 0.8547], ["Ge", "4d", 0, 0.1986, 0.0553], ["Ge", "4e", 0.5, 0.1941, 0.4529]], "relaxed_in": "r²SCAN", "starting_structure": "a calculated one from the Alexandria database"}, "values": {"filled_shells": {"Hf 5d": {"electrons_per_atom": 3.1, "centre_eV": -2.26, "lower_mark_eV": -6.5, "upper_mark_eV": -0.6}, "Ti 3d": {"electrons_per_atom": 2.9, "centre_eV": -1.58, "lower_mark_eV": -4.8, "upper_mark_eV": -0.3}, "Ge 4s": {"electrons_per_atom": 1.3, "centre_eV": -9.32, "lower_mark_eV": -10.6, "upper_mark_eV": -6.1}, "Ge 4p": {"electrons_per_atom": 3.1, "centre_eV": -3.24, "lower_mark_eV": -5.6, "upper_mark_eV": -1.6}}, "states_at_the_fermi_level_per_eV_per_atom": 0.46, "mean_states_per_eV_per_atom_in_ranges_from_the_fermi_level": {"−1.5 to 0 eV": 0.65, "−0.3 to 0 eV": 0.46, "0 to 0.3 eV": 0.54, "0 to 1.5 eV": 0.67}, "shares_at_the_fermi_level_percent": {"Ti 3d": 60, "Hf 5d": 30, "Ge 4p": 5, "the rest": 5}, "states_at_the_fermi_level_per_eV_per_atom_of_its_element": {"Hf 5d": 0.44, "Ti 3d": 0.88, "Ge 4s": 0.004, "Ge 4p": 0.058}}, "ground_state": {"method": "r²SCAN", "program": "our DFT code", "energy_above_hull_meV_per_atom": 2, "magnetic_order": "none"}, "notes_on_the_results": {"notes": ["Within 1.5 eV of the Fermi level the density of states, per eV and atom and averaged over about 0.1 eV, is highest (0.96) at +0.70 eV. Within 1.5 eV of the Fermi level it is lowest (0.46) at the Fermi level."]}, "run_times": {"this_property": ["Our DFT code, r²SCAN single point with density of states (16 atoms, 252 k-points, 1,300-point k-mesh for the density of states): 84 s on 16 vCPUs (AMD EPYC)."]}}